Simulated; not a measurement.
{"material": "amorphous Al₅₁Ti₄₉ oxide", "family": "amorphous high-κ oxides", "design": {"base": "Al", "second": "Ti", "second_percent": 49, "third": null, "third_percent": 0, "fourth": null, "fourth_percent": 0, "nitrogen": 0}, "nominal_atomic_percent": {"Al": 18.58, "O": 63.57, "Ti": 17.85}, "method": "One cell of this glass, which learned potentials quenched from the melt and DFT then relaxed. One cell's values scatter about the glass's. Springs kept the hot anions from pairing. So fast a quench leaves more disorder than a real glass has, and the composition may really crystallise or unmix. VASP then calculated the cells in r²SCAN+rVV10 at one k-point, without spin. A cell counts as relaxed if no force is over 0.15 eV/Å. A learned potential proposes how the ions follow a strain or a field, and directions in which it slides are pinned. That can leave one cell's modulus a fifth too high. The moduli are Voigt's averages, an upper bound. Neighbours are counted within 1.32 times the cation's usual distance to its three nearest anions, and their means are over the cations. The mean bond length averages each kind of bond's median. The formation energy is from the elements' crystals and molecules, whose runs had their own cutoff and k-meshes, with no correction. The electrons' responses are plain r²SCAN's. The spectrum is of independent electrons on a finer mesh, with the empty bands raised by HSE06's shift. Tauc's line is fitted where α is 30,000 to 200,000 per cm, and no gap is given where it ends well below the cells' lowest transitions. The index is at 633 nm, from ε∞ in a finite field, with that spectrum's dispersion.", "check_against_measurements": {"summary": "Against measurements on dense films and bulk glasses of oxides and oxynitrides, this method's mean error, and its root-mean-square error in a change, were: density 1% low and 5% (45 cases); Young's modulus 18% low and 21% (29 cases); index 1% high and 3% (34 cases); dielectric constant κ 3% low and 37% (76 cases); Tauc gap 13% low and 23% (31 cases, and 1 with no value). Over amorphous materials of all sorts, they were 1% high and 2% for 50 bond lengths, and 1% high and 13% for 53 coordination numbers. No formation energy or thermal conductivity was compared.", "properties": {"density": {"bar": "met", "least_change_taken_as_resolved": "12%"}, "Young's modulus": {"bar": "missed, with an error in a change of 21% (23% among films), against a bar of 11% and 64% for predicting no change", "least_change_taken_as_resolved": "26%"}, "refractive index": {"bar": "missed, with an error in a change of 4.1% among films, against a bar of 3.5% and 19% for predicting no change", "least_change_taken_as_resolved": "7%"}, "dielectric constant κ": {"bar": "missed, with an error in a change of 37% (45% among films), against a bar of 15% and 90% for predicting no change", "least_change_taken_as_resolved": "57%"}, "Tauc gap": {"bar": "missed, with an error in a change of 23%, against a bar of 9% and 39% for predicting no change", "least_change_taken_as_resolved": "26%"}, "mean bond length": {"bar": "missed, with an error in a change of 2.7% among films, against a bar of 2% and 22% for predicting no change", "least_change_taken_as_resolved": "4%"}, "mean coordination number": {"bar": "missed, with an error in a change of 13% (15% among films), against a bar of 10% and 69% for predicting no change", "least_change_taken_as_resolved": "17%"}}}, "atoms_in_the_cell": {"Al": 18, "O": 61, "Ti": 17}, "density_g_per_cm3": 3.606, "youngs_modulus_gpa": 147.672, "mean_coordination": 5.029, "mean_bond_length_angstrom": 1.878, "formation_energy_ev_per_atom": -3.244, "static_dielectric_constant": 16.699, "refractive_index": 2.083, "tauc_gap_ev": 4.002, "bulk_modulus_gpa": 132.832, "shear_modulus_gpa": 56.161, "electronic_dielectric_constant": 4.14, "hse06_gap_between_levels_at_gamma_ev": 3.563, "failures": [], "structure_from_the_learned_potential": {"cubic_cell_side_angstrom": 10.15, "positions_angstrom": {"Al": [[1.69, 1.5, 9.049], [4.884, 2.299, 1.897], [10.05, 2.522, 7.131], [0.063, 9.945, 6.213], [0.201, 7.069, 5.114], [0.017, 9.873, 0.484], [1.71, 6.16, 7.581], [8.747, 5.28, 8.174], [8.588, 0.538, 2.486], [3.525, 4.172, 8.977], [6.514, 4.144, 9.82], [3.325, 9.815, 0.521], [4.806, 1.744, 8.61], [2.1, 4.333, 5.814], [3.612, 8.629, 8.24], [7.337, 10.102, 9.66], [9.557, 4.474, 3.4], [7.015, 3.788, 2.784]], "O": [[9.592, 1.6, 3.627], [8.315, 7.082, 8.416], [5.283, 7.905, 1.759], [4.609, 0.576, 1.523], [1.655, 0.337, 0.172], [9.093, 1.171, 6.538], [3.807, 5.731, 2.605], [8.87, 9.432, 5.021], [1.126, 8.114, 3.947], [3.553, 6.993, 5.047], [3.858, 0.169, 8.939], [1.378, 0.258, 5.085], [7.305, 8.161, 3.09], [5.631, 2.743, 3.466], [8.619, 6.73, 5.559], [5.967, 7.024, 4.98], [6.234, 3.231, 1.175], [8.278, 4.134, 9.528], [2.749, 4.742, 7.497], [6.512, 9.359, 5.931], [6.505, 8.561, 9.424], [3.362, 3.117, 1.851], [1.892, 0.777, 2.726], [1.342, 0.69, 7.496], [7.125, 0.625, 3.653], [5.686, 4.555, 5.377], [1.094, 3.834, 3.487], [4.27, 2.028, 6.876], [2.745, 8.702, 1.921], [3.49, 4.253, 4.788], [6.45, 1.243, 8.949], [6.682, 2.327, 5.96], [3.36, 1.717, 4.638], [7.209, 10.138, 1.318], [0.927, 3.873, 0.829], [4.933, 7.587, 7.501], [6.421, 5.482, 2.817], [2.108, 7.717, 8.109], [1.184, 5.823, 5.886], [6.243, 5.928, 10.133], [8.653, 6.761, 1.308], [8.67, 3.818, 2.008], [5.189, 3.605, 8.842], [3.512, 9.459, 6.519], [7.006, 5.242, 7.536], [9.682, 9.295, 2.12], [8.103, 4.038, 4.342], [0.519, 8.11, 0.175], [9.095, 3.988, 6.921], [9.054, 9.636, 9.202], [0.24, 5.931, 8.498], [1.605, 6.381, 1.696], [3.737, 8.145, 9.975], [0.239, 2.52, 8.866], [3.077, 2.504, 9.197], [9.864, 6.187, 3.498], [0.151, 8.28, 6.738], [1.285, 2.78, 5.977], [9.334, 1.371, 0.962], [3.247, 5.345, 0.1], [4.436, 9.321, 3.976]], "Ti": [[3.343, 6.92, 1.137], [7.347, 4.087, 6.063], [10.018, 7.889, 8.62], [7.535, 0.656, 5.451], [4.736, 8.273, 5.615], [9.524, 3.13, 0.406], [6.426, 7.055, 8.588], [2.249, 4.455, 1.949], [6.891, 6.798, 1.691], [4.801, 2.828, 5.167], [5.843, 9.47, 2.498], [2.435, 9.362, 3.571], [0.07, 7.437, 2.052], [7.607, 7.997, 4.908], [4.645, 5.762, 4.252], [2.812, 0.972, 6.292], [1.155, 1.865, 3.928]]}}, "structure_relaxed_by_dft": {"cubic_cell_side_angstrom": 10.157, "positions_angstrom": {"Al": [[1.695, 1.503, 9.053], [4.886, 2.3, 1.894], [10.046, 2.532, 7.132], [0.077, 9.949, 6.222], [0.203, 7.072, 5.12], [0.022, 9.883, 0.49], [1.723, 6.174, 7.58], [8.753, 5.294, 8.173], [8.593, 0.542, 2.487], [3.53, 4.186, 8.988], [6.516, 4.146, 9.832], [3.326, 9.819, 0.521], [4.81, 1.754, 8.615], [2.107, 4.337, 5.819], [3.626, 8.637, 8.243], [7.34, 10.107, 9.66], [9.559, 4.487, 3.397], [7.019, 3.786, 2.783]], "O": [[9.577, 1.599, 3.649], [8.33, 7.081, 8.483], [5.297, 7.918, 1.75], [4.599, 0.574, 1.531], [1.659, 0.34, 0.172], [9.108, 1.163, 6.549], [3.79, 5.754, 2.62], [8.889, 9.43, 5.017], [1.14, 8.118, 3.962], [3.559, 6.968, 5.081], [3.863, 0.173, 8.94], [1.388, 0.264, 5.088], [7.309, 8.162, 3.089], [5.639, 2.74, 3.462], [8.623, 6.746, 5.592], [5.97, 7.023, 4.962], [6.238, 3.228, 1.173], [8.278, 4.145, 9.527], [2.758, 4.75, 7.501], [6.523, 9.367, 5.92], [6.513, 8.565, 9.424], [3.369, 3.125, 1.856], [1.88, 0.785, 2.734], [1.355, 0.678, 7.499], [7.128, 0.602, 3.644], [5.68, 4.545, 5.393], [1.084, 3.842, 3.479], [4.283, 2.021, 6.876], [2.731, 8.713, 1.917], [3.489, 4.238, 4.784], [6.453, 1.246, 8.953], [6.697, 2.32, 5.942], [3.363, 1.709, 4.645], [7.215, 10.144, 1.311], [0.928, 3.877, 0.819], [4.945, 7.601, 7.505], [6.405, 5.473, 2.818], [2.118, 7.731, 8.112], [1.188, 5.827, 5.891], [6.246, 5.926, 10.148], [8.653, 6.763, 1.313], [8.674, 3.827, 2.004], [5.196, 3.617, 8.84], [3.525, 9.458, 6.518], [7.017, 5.277, 7.525], [9.69, 9.305, 2.126], [8.104, 4.05, 4.343], [0.518, 8.114, 0.181], [9.09, 3.993, 6.927], [9.06, 9.651, 9.217], [0.245, 5.941, 8.483], [1.591, 6.376, 1.696], [3.742, 8.152, 9.98], [0.238, 2.516, 8.865], [3.081, 2.513, 9.193], [9.855, 6.205, 3.511], [0.143, 8.285, 6.751], [1.276, 2.79, 5.981], [9.348, 1.375, 0.973], [3.249, 5.353, 0.109], [4.428, 9.306, 3.975]], "Ti": [[3.333, 6.942, 1.146], [7.352, 4.091, 6.064], [10.023, 7.896, 8.632], [7.563, 0.653, 5.44], [4.74, 8.256, 5.617], [9.531, 3.136, 0.397], [6.43, 7.047, 8.601], [2.251, 4.464, 1.943], [6.886, 6.797, 1.699], [4.807, 2.815, 5.164], [5.853, 9.485, 2.5], [2.43, 9.375, 3.582], [0.064, 7.445, 2.053], [7.616, 7.998, 4.908], [4.654, 5.749, 4.254], [2.827, 0.964, 6.307], [1.142, 1.875, 3.93]]}}, "run_times": ["melt and quench on the learned potential PET-MAD-S 1.6, 2 runs (99 atoms): 3,748 to 7,170 s each on 4 vCPUs (AMD EPYC, Intel Xeon).", "r²SCAN+rVV10 relaxation in VASP, 6 runs (96 to 99 atoms): 324 to 1,462 s each on 16 vCPUs (AMD EPYC, Intel Xeon).", "r²SCAN response to a field in VASP, 4 runs (96 to 99 atoms): 563 to 1,235 s each on 16 vCPUs (AMD EPYC, Intel Xeon).", "r²SCAN+rVV10 force constants in VASP, 4 runs (96 to 99 atoms): 636 to 862 s each on 16 vCPUs (AMD EPYC).", "r²SCAN+rVV10 elastic constants in VASP, 6 runs (96 to 99 atoms): 848 to 2,016 s each on 16 vCPUs (AMD EPYC, Intel Xeon).", "HSE06 levels in VASP, 4 runs (96 to 99 atoms): 120 to 248 s each on 16 vCPUs (AMD EPYC, Intel Xeon).", "r²SCAN optical spectrum in VASP, 4 runs (96 to 99 atoms): 389 to 442 s each on 16 vCPUs (AMD EPYC, Intel Xeon).", "melt and quench on the learned potential PET-MAD-S 1.6 (with VASP's single points, to correct its pressure), 4 runs (96 atoms): 6,416 to 6,607 s each on 4 vCPUs (AMD EPYC)."]}